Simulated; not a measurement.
{"formula": "Tl2Cr2SnS6", "space_group": "P-31m", "property": "orbital make-up of the electronic states", "method": {"name": "r²SCAN, with Löwdin's projections of the states", "program": "our DFT code", "known_error": "In our tests on 61 crystals, our DFT code and VASP agreed within 0.05 eV on a centre and 1 point on a share nine times in ten, but another choice of orbitals often changes a share by 10 to 60% of itself, and typically moves a centre by 0.1 eV, or by 0.3 for an early metal's d and 0.7 for a metal's p."}, "notes": ["Our DFT code projects the states on free atoms' orbitals, made orthogonal by Löwdin's method, and our own script averages over energy, so counts and shares are approximate.", "A shell's centre is the mean energy of the middle 80% of its filled states, over all its element's atoms, and its marks are the means around their 10% and 90% points. Its count includes its share of the bonds, so a formally empty shell has one too.", "Energies are from the valence-band top, and states are counted down to −17 eV. A shell may have gaps between its marks, so its centre is a mean and needn't be a level. Weight in a distant band can pull a mark far out, and the centre too.", "The shares of the highest filled and the lowest empty state are means over any states that are degenerate with them. Those within 0.3 eV can differ, since a flatter band nearby can outweigh that state.", "The rest of the states lies in shells that aren't named, such as most elements' outer s, or in no orbital, as between the atoms. Most metals' empty p shells aren't projected on, so their neighbours' counts and shares take in part of that weight.", "These states are calculated without spin–orbit coupling, which would split Sn 5p and Tl 6p.", "The remaining notes are on the crystal's structure and ground state.", "r²SCAN can choose the wrong magnetic order, or give one to a crystal that really has none."], "caution": "The crystal's structure or ground state is in some doubt; see the notes after the results.", "structure": {"cell": {"a": 6.252, "c": 7.656}, "sites": [["Tl", "2c", "1/3", "2/3", 0], ["Cr", "2d", "1/3", "2/3", 0.5], ["Sn", "1b", 0, 0, 0.5], ["S", "6k", 0.3481, 0, 0.3251]], "relaxed_in": "r²SCAN", "starting_structure": "a calculated one from the Open Quantum Materials Database"}, "values": {"filled_shells": {"Tl 6s": {"electrons_per_atom": 1.8, "centre_eV": -4.68, "lower_mark_eV": -6.4, "upper_mark_eV": -1.4}, "Tl 6p": {"electrons_per_atom": 0.9, "centre_eV": null, "lower_mark_eV": null, "upper_mark_eV": -1.4}, "Cr 3d": {"electrons_per_atom": 4.7, "centre_eV": -2.06, "lower_mark_eV": -5.1, "upper_mark_eV": -0.8}, "Sn 5s": {"electrons_per_atom": 1.2, "centre_eV": -8.09, "lower_mark_eV": -13.8, "upper_mark_eV": -3.8}, "Sn 5p": {"electrons_per_atom": 2.0, "centre_eV": null, "lower_mark_eV": null, "upper_mark_eV": -2.3}, "S 3p": {"electrons_per_atom": 4.7, "centre_eV": -2.64, "lower_mark_eV": -5.1, "upper_mark_eV": -0.8}}, "shares_within_0.3_eV_of_the_valence_band_top_percent": {"S 3p": 75, "Tl 6s": 12, "Cr 3d": 9, "Tl 6p": 1, "the rest": 2}, "shares_within_0.3_eV_of_the_conduction_band_bottom_percent": {"Tl 6p": 38, "S 3p": 21, "Sn 5s": 14, "Cr 3d": 14, "the rest": 13}, "shares_of_the_highest_filled_state_percent": {"S 3p": 83, "Tl 6s": 16, "the rest": 1}, "shares_of_the_lowest_empty_state_percent": {"Tl 6p": 39, "Cr 3d": 17, "S 3p": 17, "Sn 5s": 12, "the rest": 14}}, "ground_state": {"method": "r²SCAN", "program": "our DFT code", "energy_above_hull_meV_per_atom": 1, "magnetic_order": "antiferromagnetic"}, "notes_on_the_results": {"notes": ["Part of Tl 6p lies far down, among the s bands, which pull its lower mark down to −12.7 eV, and can pull its centre too, which comes out at −4.95 eV, so neither is given as a value.", "Part of Sn 5p lies far down, among the s bands, which pull its lower mark down to −12.9 eV, and can pull its centre too, which comes out at −6.46 eV, so neither is given as a value.", "The remaining notes are on the crystal's structure and ground state.", "The crystal's relaxation began in space group P-3 with 11 atoms in the primitive cell, and ended within 0.03 Å of the higher symmetry of space group P-31m.", "In its magnetic order, a distortion shifts atoms by up to 0.01 Å, which is averaged out in the structure that is given.", "Without a U, the gap in r²SCAN of a compound with moments on an open d shell can be several times too narrow."]}, "run_times": {"this_property": ["Our DFT code, r²SCAN single point with density of states (22 atoms, 60 k-points, 360-point k-mesh for the density of states, spin-polarised): 2.5 min on 16 vCPUs (Intel Xeon)."]}}